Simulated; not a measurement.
{"formula": "BaPtGe", "space_group": "P2_13", "property": "Seebeck coefficient against doping and temperature", "of": {"carriers": "holes"}, "method": {"name": "Boltzmann equation at a constant relaxation time, on HSE06's bands with spin–orbit coupling, as our own script fitted them to its levels and r²SCAN's", "program": "The DFT code and BoltzTraP2 26.3.1", "known_error": "In our tests on five undoped semimetals at 300 K, it had the wrong sign in two, and missed the measured coefficients by 8 to 79 μV/K, while it gave another, Fe₂VAl, a false gap of about 1 eV. In later tests with the DFT code on ScAs and WSi₂, whose bands overlap by over 1 eV, it had the right signs, and missed their small coefficients by up to 7 μV/K. Our only test on a doped crystal whose bands overlap by over 0.1 eV in r²SCAN was Cu₃SbSe₄, which is really a semiconductor, and there it missed measured coefficients by up to 370 μV/K."}, "notes": ["Each mass is that of one parabolic band with as many holes and the same conductivity or Seebeck coefficient. Those are of the holes alone, and count the undoped crystal's own among them.", "While one sign of carrier conducts, the coefficient depends on how the relaxation time changes with energy, and not on its length. The second set of values has scattering in proportion to the density of states, which in doped crystals missed measurements by more, nearly always falling short, and sometimes had the wrong sign. Among undoped semimetals it had the measured sign in CoSi, NbP, NbAs, TaAs and ScAs, but on r²SCAN's bands not in Fe₂VAl.", "Doping only moves the Fermi level in the static crystal's bands, which is crude at 10²¹ per cm³. Phonon drag and polarons are left out, and whether the crystal can be so doped or so heated isn't calculated."], "caution": "Some of these results are doubtful; see the notes after them.", "structure": {"cell": {"a": 6.79}, "sites": [["Ba", "4a", 0.1123, 0.1123, 0.1123], ["Pt", "4a", 0.8411, 0.8411, 0.8411], ["Ge", "4a", 0.4072, 0.4072, 0.4072]], "relaxed_in": "r²SCAN", "starting_structure": "a measured one from the Crystallography Open Database"}, "values": {"net_doping_per_cm3": [1e+18, 1e+19, 1e+20, 1e+21], "seebeck_coefficient_microvolt_per_K": {"300 K": [6, 6, 6, 6], "600 K": [12, 12, 12, 12], "900 K": [17, 17, 17, 18]}, "seebeck_coefficient_with_scattering_by_density_of_states_microvolt_per_K": {"300 K": [-5, -5, -5, -8], "600 K": [-11, -11, -11, -17], "900 K": [-16, -16, -17, -23]}, "conductivity_over_relaxation_time_1e18_per_ohm_m_s": {"300 K": [120, 120, 120, 140], "600 K": [120, 120, 120, 140], "900 K": [120, 120, 120, 140]}, "undoped_seebeck_coefficient_microvolt_per_K": {"300 K": 6, "600 K": 12, "900 K": 17}, "undoped_seebeck_coefficient_with_scattering_by_density_of_states_microvolt_per_K": {"300 K": -5, "600 K": -11, "900 K": -16}, "undoped_conductivity_over_relaxation_time_1e18_per_ohm_m_s": {"300 K": 120, "600 K": 120, "900 K": 120}, "undoped_carriers_of_each_sign_per_cm3": {"300 K": 9.6e+20, "600 K": 9.8e+20, "900 K": 1e+21}, "fermi_level_below_the_valence_band_top_eV": {"300 K": [0.63, 0.63, 0.64, 0.76], "600 K": [0.62, 0.62, 0.64, 0.75], "900 K": [0.61, 0.61, 0.63, 0.74]}, "conductivity_mass_in_electron_masses": {"300 K": [0.37, 0.37, 0.38, 0.44], "600 K": [0.38, 0.38, 0.39, 0.45], "900 K": [0.4, 0.4, 0.41, 0.47]}, "seebeck_mass_in_electron_masses": {"300 K": [0.74, 0.74, 0.75, 0.81], "600 K": [0.76, 0.76, 0.77, 0.83], "900 K": [0.78, 0.78, 0.78, 0.83]}, "highest_power_factor_over_relaxation_time_1e10_W_per_m_K2_s": {"300 K": 0.55, "600 K": 2.1, "900 K": 4.6}, "doping_at_that_power_factor_per_cm3": {"300 K": 6e+20, "600 K": 1e+21, "900 K": 1e+21}, "seebeck_coefficient_at_that_power_factor_microvolt_per_K": {"300 K": 6, "600 K": 12, "900 K": 18}, "overlap_of_these_bands_eV": 1.0}, "ground_state": {"method": "r²SCAN", "program": "dft", "energy_above_hull_meV_per_atom": 0, "magnetic_order": "none"}, "notes_on_the_results": {"notes": ["The bands are r²SCAN's, corrected by a fit to HSE06's own levels at 34 k-points. Near the edges the fit misses a point that is left out of it by about 4 meV, on average.", "The bands have an overlap of 1.00 eV, against an overlap of 0.92 eV in r²SCAN with spin–orbit coupling. A narrow gap or an overlap can change much with the method, and these results with it.", "Within 0.3 eV of their top, the valence bands have maxima at R (one valley) and at a point near k = (0.47, 0.47, 0.45) (8 valleys, with one spin, 0.28 eV lower). Here k is in the reciprocal axes of the conventional cell. Valleys with a barrier of under 15 meV between them count as one. Where the coupling parts the spins, a valley that is named for a point may lie beside it.", "BoltzTraP2 interpolated the bands from 572 k-points that symmetry leaves distinct, and misses further points in and around the overlap by about 3 meV.", "If the real crystal has a gap, even HSE06 may leave it too narrow or closed, since the structure was relaxed without one, which can move the bonds that set it.", "The undoped crystal's own electrons and holes change the coefficient by 10 μV/K or more up to 10²¹ per cm³ at 300 K, up to 10²¹ at 600 K and up to 10²¹ at 900 K, and the second set's often at heavier doping and lower temperature too. Those values hang on the overlap, and on giving electrons and holes the same relaxation time.", "The undoped values hang on the overlap, and the coefficient above all on the assumption that electrons and holes have the same relaxation time. At 300, 600 and 900 K the two sets disagree even in its sign, so the bands alone don't settle it.", "The highest power factor is sought among the dopings of 10¹⁷ to 10²¹ per cm³ that give the coefficient the carriers' own sign, and leave the Fermi level within 0.5 eV of the overlap. At 600 and 900 K it is still rising at one of those limits. At 300, 600 and 900 K its coefficient is under 100 μV/K in size, so the carriers' own conduction of heat would leave a poor thermoelectric."]}, "run_times": {"this_property": ["r²SCAN+SOC single point with band energies, 12 runs (12 atoms, 250 k-points): from 35 s (bands at 4 k-points) to 2.3 min (bands at 84 k-points) on 16 vCPUs (AMD EPYC), summing to 18 min.", "Gaussian-process model of a hybrid's correction to the bands, 3 runs: 3 to 4 s each on 4 vCPUs (AMD EPYC), summing to 10 s.", "HSE06+SOC single point with band energies, 5 runs (12 atoms, 3×3×3 k-mesh, bands at 6 k-points, light settings): 4.7 to 5.4 min each on 32 vCPUs (AMD EPYC), summing to 25 min.", "BoltzTraP2, band interpolation and Boltzmann transport (12 atoms, 24 bands, 572 irreducible k-points): 17 s on 4 vCPUs (AMD EPYC).", "BoltzTraP2, band interpolation and search for valleys (12 atoms, 24 bands, 572 irreducible k-points): 12 s on 4 vCPUs (AMD EPYC).", "Together these used 18 vCPU-hours."]}}